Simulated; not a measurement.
{"molecule": "BF(OH2)", "what": "The cross section and rate for the ionisation of aquafluoroboron by electrons, with its polarisability, in the gas", "formula": "H2BFO", "ligands": {"OH2": "aqua"}, "about": "Each species is calculated as one molecule in vacuum, in its lowest form found. Molecules are chosen to fill series, and some have never been made.", "note": "BF(OH2) has its OH2 only loosely held, 2.7 Å from B at the nearest, with no true bond.", "series": ["The ions of B(OH2)X, in the gas", "The ions of BFₙ(OH2), in the gas"], "method": {"structure": "The lowest form found of the neutral, a singlet, from starts that the learned potential OrbMol-v2 proposed. It was relaxed in ωB97X-D3(BJ), in PySCF.", "cross_section": "The binary-encounter-Bethe (BEB) model of Kim and Rudd (Phys. Rev. A 50, 3954), a formula with no fitted constant, on the binding and kinetic energies of Hartree–Fock orbitals from PySCF 2.15.1. Those are in def2-TZVP. The level with the largest share (94%) of the orbital that ωB97X-D3(BJ)'s ion lacks is moved to ωB97M-V's vertical ionisation energy, as is any that lies above that, and the others keep Hartree–Fock's energies, which are often too deep. The rates depend strongly on those levels, so they're rougher than the peak. It's the total over all the ions that a collision gives, but leaves out excitation followed by autoionisation. Orbitals of like energies are listed together.", "on_G₀W₀'s_levels": "The same sum, on ωB97X-D3(BJ)'s orbitals in that basis, with their binding energies from PySCF's G₀W₀ (density-fitted, by analytic continuation), and with no level moved. Each estimates a band of the photoelectron spectrum, without spin–orbit coupling, though beyond about 20 eV a real band often breaks up into satellites. Levels that DFT puts deeper than 40 eV only keep DFT's energies, and are marked so. A level's make-up is Löwdin's, in the free atoms' orbitals.", "dipole_and_polarisability": "ωB97M-V without its VV10 term, in PySCF, with all electrons in x2c-TZVPPall and diffuse functions. The polarisability is the electronic part alone, from the dipole in small static fields."}, "checks_against_measurements": ["On 13 measured peak cross sections of main-group molecules (etchants, CO2 and halides of Si, Ga, Ge and Sn), BEB on Hartree–Fock's levels is off by a mean of 1.54 Å² (20.6%), and it misses the limits that were set beforehand (20% in values, 50% in their differences, and 85% of those with the right sign). Its mean signed error is -9.8%, and its largest is 3.71 Å². Its differences between related molecules are 38% off, and 10 of the 11 that are clearly not zero have the right sign. On those 13, BEB on G₀W₀'s levels is off by 22.7%, and misses the limits too. On 7 more (alcohols, oxides of nitrogen and C2H2), which are too few to judge, the two are off by 12.5% and 20.6%, or 16.1% and 19.5% with a rough value for SiMe4.", "The rates, and the cross sections away from the peak, aren't checked.", "On 240 measured photoelectron bands up to 20 eV, of 50 small closed-shell molecules with no metal (matched in order), G₀W₀ is off by a mean of 0.24 eV (1.6%) and at most 1.0 eV, which passes the limit of 3% that was set beforehand. On 58 measured first bands of closed shells, many with heavy atoms, G₀W₀ is off by a mean of 0.15 eV (1.3%) and at most 0.5 eV, which passes the limit of 3% that was set beforehand. Radicals' aren't checked.", "On 16 measured polarisabilities (of hydrides, halides, three metallocenes and OsO4), ωB97M-V is off by a mean of 0.31 Å³ (3.6%), which passes the limit of 6% that was set beforehand, as do its trends. It had no case like this one, so this counts as unchecked."], "vertical_ionisation_energy_eV": {"ωB97M-V": 10.51, "PBE0-D3(BJ)": 10.21, "r²SCAN-D4": 9.97, "B2GP-PLYP-D3(BJ)": 10.4, "CCSD(T)": 10.67}, "Hartree–Fock_orbitals_[binding_eV,kinetic_eV,electrons]": [[10.7, 29.0, 2, "moved to the ionisation energy"], [14.2, 60.0, 2], [16.0, 58.6, 2], [19.7, 54.5, 2], [19.9, 77.9, 4], [22.8, 84.2, 2], [36.9, 71.2, 2], [45.7, 104.1, 2], [209.5, 297.1, 2], [559.7, 794.4, 2], [717.3, 1013.3, 2]], "BEB_cross_section_Å²": {"12 eV": 0.188, "15 eV": 0.585, "20 eV": 1.37, "30 eV": 2.93, "50 eV": 4.41, "70 eV": 4.92, "100 eV": 5.02, "200 eV": 4.29, "500 eV": 2.69, "1000 eV": 1.68}, "its_peak": {"eV": 91, "Å²": 5.03}, "BEB_rate_coefficient_for_Maxwellian_electrons_m³_per_s": {"kT = 2 eV": {"value": 9.4e-17, "with_the_methods'_highest_and_lowest_ionisation_energies": [8.6e-17, 1.3e-16]}, "kT = 3 eV": {"value": 7.9e-16, "with_the_methods'_highest_and_lowest_ionisation_energies": [7.4e-16, 9.9e-16]}, "kT = 5 eV": {"value": 5.3e-15, "with_the_methods'_highest_and_lowest_ionisation_energies": [5.1e-15, 6.1e-15]}, "kT = 10 eV": {"value": 3e-14, "with_the_methods'_highest_and_lowest_ionisation_energies": [2.9e-14, 3.2e-14]}}, "on_G₀W₀'s_levels": {"G₀W₀_levels_[binding_eV,kinetic_eV,electrons,make-up]": [[10.6, 33.4, 2, "68% B 2s"], [12.8, 58.2, 2, "91% O 2p"], [14.8, 60.3, 2, "82% O 2p"], [18.1, 80.9, 4, "90% F 2p"], [19.0, 49.7, 2, "68% O 2p, 29% H 1s"], [20.9, 85.4, 2, "86% F 2p"], [32.5, 71.6, 2, "70% O 2s, 26% H 1s"], [39.9, 104.8, 2, "82% F 2s"], [188.9, 296.4, 2, "100% B 1s", "DFT's"], [523.1, 793.8, 2, "100% O 1s", "DFT's"], [675.7, 1012.8, 2, "100% F 1s", "DFT's"]], "BEB_cross_section_Å²": {"12 eV": 0.159, "15 eV": 0.612, "20 eV": 1.55, "30 eV": 3.25, "50 eV": 4.86, "70 eV": 5.39, "100 eV": 5.48, "200 eV": 4.67, "500 eV": 2.92, "1000 eV": 1.82}, "its_peak": {"eV": 90, "Å²": 5.5}, "BEB_rate_coefficient_for_Maxwellian_electrons_m³_per_s": {"kT = 2 eV": 9.4e-17, "kT = 3 eV": 8.3e-16, "kT = 5 eV": 5.8e-15, "kT = 10 eV": 3.3e-14}, "agreement": "Its first level, at 10.59 eV, is 1% above ωB97M-V's vertical ionisation energy. Its peak is 9% above that on Hartree–Fock's levels, and its rate at kT = 3 eV is 5% above theirs."}, "in_ωB97M-V": {"dipole_moment_D": 1.49, "mean_polarisability_Å³": 4.56}, "atoms_in_ωB97X-D3(BJ)_Å": "B 0.000 0.000 0.000; F 0.604 -1.094 -0.220; O -0.258 0.645 -2.771; H -0.941 0.331 -3.370; H -0.666 1.354 -2.263", "run_times": ["ωB97X-D3(BJ) relaxations of a neutral species, with its vibrations, and its single points in four functionals and with spin–orbit coupling, and its ions at that structure, its Hartree–Fock orbitals and its dipole in small fields, in PySCF (5 atoms): 190 s on 4 vCPUs (AMD EPYC).", "ωB97X-D3(BJ) single points of a neutral and its cation, with the neutral's Hartree–Fock orbitals and G0W0 levels, in PySCF (5 atoms): 11 s on 4 vCPUs (AMD EPYC)."]}